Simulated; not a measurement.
{"formula": "LiCl", "space_group": "Fm-3m", "property": "the optical frequencies, with the atoms that move in each", "method": {"name": "lattice dynamics at Γ, starting from the crystal as relaxed in rev-vdW-DF2", "program": "VASP 6.6.1", "run_in": "rev-vdW-DF2", "as_run": ["VASP calculated the vibrations at Γ from displacements in rev-vdW-DF2, for the relaxed crystal."], "in_general": "The harmonic frequencies at the zone centre of the primitive cell are calculated in the ground state's own method and magnetic order, for a metal or an insulator. They leave out the longitudinal shift, anharmonicity and the rest of the zone, so they can't show that a crystal is stable. Against 15 or more crystals' measurements, r²SCAN's and HSE06's highest frequency was typically 2 or 3% off, more if soft. Our DFT code gives the force constants, or VASP the forces on displaced atoms, from which our own scripts take them. The scripts impose the crystal's symmetry and the acoustic sum rule, and find the modes."}, "notes": ["VASP calculated the vibrations at Γ from displacements in rev-vdW-DF2, for the relaxed crystal."], "structure": {"cell": {"a": 5.1}, "sites": [["Li", "4a", 0, 0, 0], ["Cl", "4b", 0.5, 0.5, 0.5]], "relaxed_in": "rev-vdW-DF2", "starting_structure": "a measured one from the Crystallography Open Database"}, "values": {"lowest_optical_vibration_at_Γ_in_cm⁻¹": 197, "highest_vibration_at_Γ_without_the_longitudinal_shift_in_cm⁻¹": 197}, "notes_on_the_results": {"notes": ["Optical vibrations at Γ in cm⁻¹: 197 (×3). Its kinetic energy is 84% Li and 16% Cl. In a polar crystal these are the transverse frequencies.", "Each element's frequency in cm⁻¹, if one of its atoms moved in every primitive cell, all in step, with the other atoms held, as a root mean square over sites and directions: Li 181 and Cl 80. That leaves out the forces between an atom and its own copies, the nearest 3.6 Å away, so an atom that moved alone could be far faster. The root mean square of all the frequencies at Γ, with the three acoustic ones as zero, is 140 cm⁻¹."]}, "run_times": {"this_calculation": ["VASP, rev-vdW-DF2 forces in one displaced cell for Γ phonons, 2 runs (2 atoms, 7×7×7 k-mesh): 12 s each on 16 vCPUs (AMD EPYC)."]}}